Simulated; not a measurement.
{"formula": "Sc4NiAu3", "space_group": "P4/mmm", "property": "optical response and colour of a metal", "method": {"name": "r²SCAN", "program": "dft", "known_error": "In our tests on 21 metals, its reflectance near 633 nm missed the measured one by 4 percentage points in the median, but by 19 to 28 in copper, TiN and AuAl₂, and in an earlier test by 38 in VN."}, "notes": ["The spectrum is that of independent particles, without local fields or spin–orbit coupling. The free electrons' damping isn't calculated, but taken as 0.1 eV. The transitions between bands are smeared by 0.1 eV, and their lifetimes, which would smooth peaks and dips, are left out.", "A reflectance is a flat surface's at normal incidence, and the colour is that of its mirror reflection in daylight. They and ε are means over polarisations. The film is free-standing and has that mean ε, and the sunlight is AM1.5G. The sphere is far smaller than the wavelength, and a value for a range is a mean over photon energy. The dip is the lowest clear local minimum from 390 to 750 nm, and its place is only rough.", "r²SCAN puts the filled d bands of Au too high, so any transitions from them begin too low, in a true metal by some tenths of an eV.", "The lowest plasmon is taken as the first energy at which ε₁ rises through zero with an ε₂ under 2, or under 5 if that zero is sharp. The strongest peak of energy loss can lie far higher. Over 8 eV ε₁ often grazes zero, so the plasmon can be many eV wide, and another zero could have counted. Its energy hasn't been tested against measurement."], "values": {"unscreened_plasma_energy_of_free_electrons_eV": 5.8, "least_unscreened_plasma_energy_over_polarisations_eV": 5.73, "polarisation_of_plasmon_and_onset": "none, as they are those of the mean ε", "lowest_plasmon_eV": 12.3, "interband_onset_eV": null, "reflectance_percent": {"450 nm": 31, "550 nm": 32, "633 nm": 41, "650 nm": 44}, "permittivity_at_633_nm": {"ε1": -1.7, "ε2": 6.0}, "dip_in_reflectance": {"wavelength_nm": 500, "reflectance_percent": 29}, "interband_ε2": {"0.5 eV": 40, "0.75 eV": 18, "1 eV": 8.8, "1.25 eV": 5.3, "1.5 eV": 4.5, "2 eV": 5.6, "3 eV": 7.6, "5 eV": 8.5}, "plasmonic_quality_−ε1/ε2_at_633_nm": 0.28, "colour_CIELAB": {"L*": 64, "a*": 8, "b*": 4, "C*": 9}, "sunlight_absorbed_by_an_opaque_piece_percent": 40, "daylight_through_a_10_nm_film_percent": 54, "width_of_hyperbolic_range_eV": 0.0, "absorption_of_a_small_sphere_in_water_um2_per_um3": {"400 to 700 nm": 25, "700 to 1350 nm": 9.9}, "mean_interband_ε2_from_800_to_2500_nm": 12}, "structure": {"cell": {"a": 3.303, "c": 13.523}, "sites": [["Sc", "2g", 0, 0, 0.1118], ["Sc", "2g", 0, 0, 0.3705], ["Ni", "1c", 0.5, 0.5, 0], ["Au", "1d", 0.5, 0.5, 0.5], ["Au", "2h", 0.5, 0.5, 0.2415]], "relaxed_in": "r²SCAN", "starting_structure": "a calculated one from the Alexandria database"}, "ground_state": {"method": "r²SCAN", "program": "dft", "energy_above_hull_meV_per_atom": 17, "magnetic_order": "none"}, "notes_on_the_results": {"notes": ["The free electrons' plasma energy is 5.80 eV (5.8 across c and 5.7 along c). The mean ε₁ first rises through zero at 2.14 eV, but with an ε₂ of 6.1 that is too damped to count as a plasmon. The lowest zero that is sharp, or has little loss, is the plasmon at 12.30 eV.", "Up to 8 eV, the mean ε₂ of the transitions between bands has a local peak of 10 at 5.7 eV. It is already over 1 at 0.3 eV, the lowest energy that is looked at, so no onset is given. A clear window, in which it stays under 1 just above the plasmon, is looked for only where the plasmon lies under 5 eV.", "Between 0.5 and 5 eV, a small sphere of it in water absorbs with its most prominent peak at 1.87 eV, where its cross-section for each volume is 32 μm² per μm³ and ε is −2.5 + 6.0i for the polarisation that absorbs most. By 5 eV that cross-section has risen further, to 46. The sphere's plasmon needs ε₁ near −3.5 and a small ε₂.", "From 5.69 eV to 6.05 eV, ε₁ is negative for one polarisation and positive for another, and that is the widest of several such stretches. But to count as hyperbolic it has to be larger in size than ε₂ in both, and no such range is 0.05 eV wide. Within that stretch it comes nearest at 5.92 eV, where ε is −2.2 + 9.5i across c and 1.2 + 10i along c."]}, "run_times": {"this_property": ["r²SCAN single point with independent-particle optics (8 atoms, 392 k-points, 133 bands, k·p interpolation between the k-points): 81 s on 4 vCPUs (Intel Xeon 6975P-C)."]}}